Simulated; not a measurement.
{"formula": "Cd3Tl2Sb3", "space_group": "C2/m", "property": "lattice thermal conductivity", "of": {"temperature_K": 300}, "method": {"name": "the phonons' Boltzmann equation with three-phonon, four-phonon and isotope scattering, and wave-like tunnelling between branches, on forces from r²SCAN+rVV10", "program": "The DFT code, phono3py 4.13 and FourPhonon 1.3, with our own scripts for the force constants", "known_error": "In our tests near 300 K, some in PBEsol, crystals that were too anharmonic for this method or had imaginary modes came out at 0.3 to 4 times the measured value."}, "notes": ["The crystal is taken as perfectly ordered, and any mixing of its elements on one kind of site, as in a solid solution, would usually lower the conductivity, and greatly if their masses differ widely.", "An element's sites are numbered in the order in which the structure lists them.", "Wavevectors q are in the reciprocal axes of the conventional cell.", "The vibrations are calculated without spin–orbit coupling, which can shift them with such heavy atoms.", "The remaining notes are on the crystal's structure and ground state.", "The ground state's band edges weren't searched for again with spin–orbit coupling, so its gap with that may be too wide. The ground state's two gaps alone don't show whether spin–orbit coupling has inverted the bands.", "With spin–orbit coupling a gap in r²SCAN+rVV10 is usually too narrow, unless the bands are inverted, so it needn't be nearer the real one than the gap without."], "caution": "Some of these results are doubtful; see the notes after them.", "structure": {"cell": {"a": 17.326, "b": 4.898, "c": 11.945, "beta": 112.95}, "sites": [["Cd", "4i", 0.0542, 0, 0.2746], ["Cd", "4i", 0.366, 0, 0.3383], ["Cd", "4i", 0.3948, 0, 0.9283], ["Tl", "4i", 0.1791, 0, 0.891], ["Tl", "4i", 0.3111, 0, 0.6077], ["Sb", "4i", 0.0876, 0, 0.5299], ["Sb", "4i", 0.19, 0, 0.1862], ["Sb", "4i", 0.4661, 0, 0.186]], "relaxed_in": "r²SCAN+rVV10", "starting_structure": "a calculated one from the Materials Project"}, "values": {"conductivity_W_per_m_K": null}, "ground_state": {"method": "r²SCAN+rVV10", "program": "dft", "energy_above_hull_meV_per_atom": 0, "magnetic_order": "none"}, "notes_on_the_results": {"notes": ["The conductivity isn't settled, since at 300 K the calculated widths of its phonons are on average 8.6% of their frequencies, and we trust this perturbation theory only up to 8%. The fitted force constants give no imaginary phonon.", "The solution itself came to 0.34 W/(m K), as a mean over directions. That and the figures below may be far off, and count as no values. In our tests, crystals that were too anharmonic mostly came out at 0.4 to 0.9 times their measured conductivities, but CuI at 4 times. The force constants were fitted to the forces in 86 randomly displaced supercells, with Born charges found by perturbation theory with r²SCAN.", "By direction, the solution came to 0.27 W/(m K) along a, 0.45 along b and 0.27 along c, and its principal values are 0.25, 0.31 and 0.45. The lowest lies 33° from a.", "The heat capacity is 1.40 MJ/(m³ K). In displacements as large as classical thermal motion's, the cubic forces are 26% of the harmonic ones. The strongest bonds set that figure, which says little of a loosely held atom. Over all the modes, most of which carry little heat, the phonons' widths are on average 8.6% of their frequencies. Four-phonon collisions make 26% of the scattering of those that carry the heat.", "Half of the heat is carried by phonons below 27 cm⁻¹, and nine tenths below 93, in a spectrum that reaches 166 and whose widest gap runs from 156 to 165. Half is carried by free paths of over 2.0 nm, in modes that hold 1.8% of the heat capacity. Half is carried by phonons that are faster than 1.1 km/s, and half by those that live longer than 2.6 ps. These medians follow whichever modes still carry the heat, so more scattering can raise them.", "By frequency, in steps of 20 cm⁻¹ from zero, the shares of the heat are 44, 21, 10, 9, 10, 2 and 4%, with 2% above 140. By branch, counted from the lowest at each wavevector, the first 6 carry 15, 22, 11, 2, 1 and 2%, and the other 42 together 47%.", "These are the 8 modes with the largest shares of the heat on this mesh of 450 wavevectors, each with its number of equivalent wavevectors, its frequency, speed and lifetime, and their joint share: branch 2 at q = (0, 1/15, 0), ×2, 8 cm⁻¹, 1.6 km/s, 38 ps, 2.9%; branch 3 at q = (0, 0, 1/5), ×2, 17 cm⁻¹, 2.5 km/s, 9.7 ps, 2.5%; branch 3 at q = (0, 1/15, 0), ×2, 13 cm⁻¹, 2.7 km/s, 11 ps, 2.3%; branch 2 at q = (1/3, 1/15, −1/5), ×4, 12 cm⁻¹, 1.4 km/s, 16 ps, 2.1%; branch 2 at q = (1/3, 0, 0), ×2, 11 cm⁻¹, 1.5 km/s, 21 ps, 2.0%; branch 2 at q = (0, 1/15, 1/5), ×4, 10 cm⁻¹, 1.2 km/s, 19 ps, 1.8%; branch 3 at q = (1/3, 0, −1/5), ×2, 19 cm⁻¹, 2.4 km/s, 7.3 ps, 1.8%; branch 2 at q = (0, 0, 1/5), ×2, 9 cm⁻¹, 1.4 km/s, 21 ps, 1.7%. The modes nearest Γ also stand for the longer waves that the mesh misses, so their shares, and those of the lowest frequencies, depend on the mesh. The four-phonon rates are sampled at random, so the lifetime and share of a mode that is scattered mostly that way can be far off.", "It would be 24% higher without four-phonon scattering, the same with one isotope of each element, and the same by relaxation times, which treat every collision as resisting the flow. Tunnelling between modes gives 45% of it, or 0.15 W/(m K), which is left out of the shares of the heat above. Our own correction for the longest sound waves, which phono3py's mesh samples poorly, gives 7% of the conductivity. In grains of 100 nm, whose walls scatter every phonon, it is 0.32 W/(m K), or 94% as much. That includes 0.15 W/(m K) of tunnelling, which was calculated again with the walls' scattering added to the modes' widths. Of the heat in those grains, tunnelling aside, half is carried below 32 cm⁻¹ and nine tenths below 95, and the lowest three branches carry 43%. With tunnelling, the conductivity within such a grain is 0.25 W/(m K) along a, 0.43 along b and 0.25 along c. Tunnelling isn't calculated again for the mean values without four-phonon scattering and with one isotope of each element, but is held at 0.15 W/(m K).", "By the fitted force constants, the lowest optical mode at Γ is 23 cm⁻¹, with 83% of its kinetic energy on Tl (75% on Tl2); and the lowest mode of the waves that double the cell, at q = (0, 0, 1/2), is 12 cm⁻¹, moving the atoms mostly along a, with 41% of its kinetic energy on Tl (33% on Tl2), 33% on Sb (12% on Sb1 and 11% on Sb2) and 26% on Cd (14% on Cd2). Under 40 cm⁻¹ the fit can be off by tens of cm⁻¹, and can hide a weak instability. A mode can be low because its atoms are heavy, so these shares needn't show which atom is held most loosely.", "At 300 K its phonons are strongly damped. Heat then also shifts their frequencies, which is left out, and can change the value by a third or more.", "A separate calculation of its harmonic spectrum, by frozen waves, found no imaginary mode at its own wavevectors.", "The remaining notes are on the crystal's structure and ground state.", "In r²SCAN+rVV10, a gap as narrow as this crystal's is often half the real one, or less."]}, "run_times": {"this_property": ["Drawing of randomly displaced supercells: 1 s on 4 vCPUs (AMD EPYC).", "r²SCAN+rVV10 single point, 90 runs: from 15 s (48 atoms, 12 k-points) to 3.6 min (80 atoms, 12 k-points) on 16 vCPUs, summing to 1.8 h.", "r²SCAN DFPT permittivity and Born charges with their ground state (16 atoms, 108 k-points, 300-point k-mesh for the density and further k-points of its own for the field's response): 5.8 min on 16 vCPUs (AMD EPYC).", "phono3py and FourPhonon, phonon Boltzmann transport with three-phonon scattering and randomly sampled four-phonon processes, after a fit of force constants to given forces (16 atoms, 450 three-phonon q-points): 4.9 min on 16 vCPUs (AMD EPYC).", "Together these used 32 vCPU-hours."]}}